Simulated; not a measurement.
{"formula": "Rb3Sb2Br9", "space_group": "P2_1/c", "property": "refractive index and optical absorption", "method": {"name": "r²SCAN+rVV10 by independent particles, moved to HSE06's gap, without excitons, local fields, phonons or spin–orbit coupling", "program": "dft", "known_error": "In our tests on 54 crystals with direct gaps over 1.2 eV, it missed the refractive index measured below the gap by 3% on average, while Abbe numbers were about a quarter too high, and absorption near the edge was often only half the measured."}, "notes": ["If p, d or f levels of Sb form a band edge, spin–orbit coupling mixes them, which can brighten a weak or forbidden transition, though not one that parity forbids, and can shrink the spread between polarisations.", "The onsets share the error of HSE06's gap. In our tests on 31 oxides and halides of Zn, Cd, Ga, In, Ge, Sn or Sb, HSE06's gap was nearly always narrower than the measured one, by 0.55 eV on average.", "The remaining notes are on the crystal's structure and ground state.", "The gap of a halide in r²SCAN+rVV10 is typically 25 to 35% too narrow, by our tests.", "With spin–orbit coupling a gap in r²SCAN+rVV10 is usually too narrow, so it needn't be nearer the real one than the gap without."], "caution": "Some of these results are doubtful; see the notes after them.", "structure": {"cell": {"a": 13.601, "b": 7.556, "c": 23.527, "beta": 124.83}, "sites": [["Rb", "4e", 0.0469, 0.0262, 0.3969], ["Rb", "4e", 0.3062, 0.5216, 0.7758], ["Rb", "4e", 0.38, 0.0182, 0.0639], ["Sb", "4e", 0.1761, 0.5071, 0.3429], ["Sb", "4e", 0.3179, 0.5065, 0.1547], ["Br", "4e", 0.0529, 0.6781, 0.7563], ["Br", "4e", 0.0935, 0.5642, 0.4204], ["Br", "4e", 0.1427, 0.1987, 0.5588], ["Br", "4e", 0.1841, 0.7009, 0.6086], ["Br", "4e", 0.2428, 0.0735, 0.7465], ["Br", "4e", 0.2942, 0.2148, 0.4132], ["Br", "4e", 0.3711, 0.7068, 0.4227], ["Br", "4e", 0.4028, 0.5566, 0.0774], ["Br", "4e", 0.477, 0.1942, 0.2207]], "relaxed_in": "r²SCAN+rVV10", "starting_structure": "a calculated one from the Materials Project"}, "values": {"refractive_index_at_long_wavelengths": 2.11, "electronic_permittivity": 4.46, "refractive_index_at_589_nm": 2.29, "refractive_index_at_589_nm_by_polarisation": {"along b": 2.27, "at 56° from a": 2.28, "at 21° from c": 2.32}, "birefringence_at_long_wavelengths": 0.032, "birefringence_at_589_nm": 0.05, "abbe_number": 6.4, "onset_of_direct_absorption_at_1_per_μm_eV": 2.88, "onset_above_band_gap_eV": 0.13, "onset_of_direct_absorption_at_10_per_μm_eV": 3.05, "direct_absorption_at_589_nm_per_μm": 0, "efficiency_of_an_ideal_solar_cell_0.5_μm_thick_by_direct_absorption_percent": 5.8}, "ground_state": {"method": "r²SCAN+rVV10", "program": "dft", "energy_above_hull_meV_per_atom": 0, "magnetic_order": "none"}, "notes_on_the_results": {"notes": ["Every transition is moved up by 0.40 eV, which makes the least direct gap 2.81 eV, as in HSE06. The band gap in HSE06 is 2.75 eV, and without phonons nothing is absorbed between the two.", "The transition across r²SCAN+rVV10's least direct gap, at Γ, is forbidden or nearly so: its Kane energy 2|p|²/m is under 0.01 eV. The first transition at that point whose mean Kane energy is 1 eV or more lies 0.04 eV higher.", "Some polarisation reaches 1 per μm at 2.85 eV, and at 2.99 eV all of them do, a spread of 0.14 eV. The first polarisation lies nearly perpendicular to the ab plane and the last at 19° from a, 75° apart.", "Up to 10 eV, the mean ε₂, smoothed by 0.1 eV, has peaks of 5.3 at 3.4 eV, 6.0 at 5.2 eV and 4.7 at 8.9 eV.", "Sunlight (AM1.5G) offers 3.5 mA/cm² above the band gap of 2.75 eV, of which a film 500 nm thick on a mirror, with no reflection at its front, absorbs 2.6 by direct transitions. With only the radiative loss of a perfect absorber with that gap, a film's efficiency would be 5.8%.", "Spin–orbit coupling, which is left out, narrows the least direct gap by 0.26 eV, and may move the onsets by as much. The Abbe number would be lower, with the edge so near to blue light.", "The remaining notes are on the crystal's structure and ground state.", "The ground state's band edges weren't searched for again with spin–orbit coupling, so its gap with that may be too wide."]}, "run_times": {"this_property": ["HSE06 single point with band energies (56 atoms, 4 k-points, bands at 1 k-point): 70 s on 32 vCPUs (Intel Xeon).", "r²SCAN+rVV10 single point with independent-particle optics (56 atoms, 8 k-points, 575 bands, k·p interpolation between the k-points): 74 s on 16 vCPUs (AMD EPYC).", "r²SCAN+rVV10 single point with independent-particle optics (56 atoms, 8 k-points, 1 k-point for the optics, 112 empty bands): 89 s on 16 vCPUs (AMD EPYC).", "Together these used 81 vCPU-minutes."]}}